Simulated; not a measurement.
{"material": "amorphous Al₂O₃", "defect": "Mg in place of Al", "method": "These results are calculated by density functional theory, in the hybrid HSE06 unless a key names another functional. The film is modelled by 6 periodic cells, with no surface, which were chosen from 8 for a low energy and a wide gap. First the learned potential PET-MAD-S 1.6 quenched them from the melt at about 60 K/ps, with springs to keep hot anions from pairing. r²SCAN then aged each by keeping whichever of over 100 local disturbances lowered it, and r²SCAN+rVV10 relaxed it to zero stress. Plain r²SCAN then relaxed its atoms once more. Each site is a random Al atom of a cell. The film only relaxes about the defect, and isn't melted or annealed with it, so an impurity that was there during growth may be bonded otherwise. Our plane-wave PAW DFT code relaxed each charge at fixed volume and spin, first in r²SCAN (500 eV) from distorted starts and from the neighbouring charges' structures, and then in HSE06 (450 eV) from the best of those, at the k-point (¼, ¼, ¼), with Γ too for the band edges. Spin–orbit coupling and zero-point motion are left out. Charged cells have Kumagai and Oba's correction, and vertical levels that of Gake et al., both in our own code, with the film's dielectric constants from perturbation theory in r²SCAN, at Γ in one to three of its cells.", "known_error": "In our tests, mostly on vacancies, H and main-group guests in oxides and nitrides, a site's thermodynamic level in HSE06 moved by 0.05 eV in VASP at the same structures (root mean square), by 0.2 in a cell four times as large, and by 0.2 with 60% more starts, which moved a mean of six sites by 0.1. Most hardly moved, and a few by 1 eV or more. Those starts moved HSE06's vertical levels by 0.4 eV, and formation energies in both HSE06 and r²SCAN by 0.2, apart from two sites in Si₃N₄. Where we compared them, HSE06's gaps of such cells lay from about 1.5 eV under measured ones (SiO₂ and AlN) to about 1 over (Nb₂O₅), so whether a level near an edge is in a real film's gap isn't settled.", "check_against_measurements": "In HSE06, eleven vertical levels in amorphous oxides were 0.9 eV from measured absorption, photoemission and detrapping energies (root mean square), which misses our bar of 0.6, though an absorption also has the attraction that these leave out. The error in a change was 1.2 eV, against 2.1 for predicting none. HSE06's thermodynamic levels in two silicate glasses failed against redox potentials in melts: under 80% of pairs were in order, and changes were worse than predicting none. A melt compensates each charge and these cells don't, and the errors follow the defect's charge, by about 1 eV for each unit.", "definitions": "A level is the Fermi level at which two relaxed charges are equal in energy, whatever barrier lies between them. A vertical level keeps the atoms of its first charge, and has no attraction between electron and hole. Each method's edges are its own highest filled and lowest empty levels of the same cell with nothing added. They can be tail states, and they and the film's own traps can lie on the miscoordinated atoms that a fast quench leaves. U is the level at which a charge gains an electron less that at which it loses one. It is given only at sites where every carrier is on or beside the defect, and the spin on the Mg changes in both steps with no bond between anions made or broken, so its mean needn't be the difference of the mean levels. A carrier counts as spread if under about half of it lies in a sphere of 15 atoms' volume. So small a cell can't hold a shallow, hydrogen-like state. A state with no unpaired electron is spin-restricted. Each method has its own state of each charge, which is the lowest that it found, except that one with a spread carrier has to be 0.7 eV lower to count, and one with a carrier trapped elsewhere 0.5 eV. Charges that weren't tried can be lower, as the film itself can trap further carriers. A bond is any contact within 0.45 Å of the covalent radii's sum that no third atom bridges at over 80°. Formation energies have the Fermi level at the method's own valence edge, and exchange atoms with hcp Mg and fcc Al. They leave out what the glass itself gained, where undoing the defect shows a gain. If the Mg held all the change, its formal valence would be the charge plus 3. An atom's spin or share is that in its Voronoi cell.", "charges_tried": ["0", "−1"], "site": "4 of 6", "place_angstrom": [0.93, 5.05, 7.98], "bonds_of_the_Al_that_was_there_in_r2scan": "O at 1.75, O at 1.75, O at 1.76, O at 1.78 Å", "the_host_cells_atoms_by_number_of_bonds_in_r2scan": {"Al": {"4": 21, "5": 19, "6": 4}, "O": {"2": 3, "3": 55, "4": 8}}, "structure_before_relaxing_made_from_the_r2scan_host": {"lattice_angstrom": [[10.424, -0.027, -0.093], [-0.027, 10.313, 0.183], [-0.093, 0.183, 10.787]], "positions_angstrom": {"Al1": [9.85, 7.89, 7.23], "Al2": [8.38, 10.27, 3.46], "Al3": [8.18, 6.14, 5.24], "Al4": [5.69, 5.9, 3.45], "Al5": [1.79, 2.8, 6.66], "Al6": [2.08, 7.62, 9.2], "Al7": [0.08, 8.21, 1.06], "Al8": [9.79, 3.28, 1.02], "Al9": [8.71, 2.98, 4.95], "Al10": [10.12, 2.55, 9.22], "Al11": [8.47, 6.77, 2.45], "Al12": [10.08, 0.54, 0.66], "Al13": [3.24, 4.98, 10.33], "Al14": [7.33, 9.26, 1.21], "Al15": [2.07, 2.69, 1.3], "Al16": [3.7, 8.1, 3.71], "Al17": [0.57, 10.31, 8.27], "Al18": [4.55, 8.71, 7.82], "Al19": [1.11, 3.77, 4.0], "Al20": [7.0, 4.53, 1.14], "Al21": [7.27, 2.22, 7.83], "Al22": [0.56, 6.94, 4.16], "Al23": [3.09, 0.66, 7.78], "Al24": [1.94, 8.87, 6.0], "Al25": [5.42, 0.74, 9.89], "Al26": [2.8, 9.81, 0.2], "Al27": [8.32, 0.25, 6.35], "Al28": [4.83, 7.76, 10.85], "Al29": [5.78, 5.76, 9.36], "Al30": [1.36, 9.85, 2.83], "Al31": [8.49, 5.01, 8.98], "Al32": [4.83, 2.98, 2.82], "Al33": [5.96, 4.3, 5.68], "Al34": [7.58, 2.14, 2.01], "Al35": [8.29, 9.9, 9.42], "Al36": [4.92, 10.07, 2.38], "Al37": [0.58, 5.84, 0.12], "Al38": [6.44, 8.54, 5.09], "Al39": [7.16, 7.53, 7.83], "Al40": [3.32, 6.19, 6.44], "Al41": [2.79, 5.4, 2.52], "Al42": [4.75, 3.17, 8.2], "Al43": [2.83, 1.24, 3.98], "O44": [5.56, 4.17, 3.92], "O45": [1.97, 10.01, 4.57], "O46": [4.52, 1.31, 3.33], "O47": [7.72, 4.46, 5.35], "O48": [6.88, 5.97, 2.14], "O49": [10.33, 3.52, 5.09], "O50": [4.58, 10.24, 8.76], "O51": [5.96, 8.41, 6.79], "O52": [3.22, 9.2, 2.4], "O53": [8.24, 1.85, 3.64], "O54": [3.39, 2.39, 7.51], "O55": [9.81, 0.73, 9.14], "O56": [4.82, 5.53, 5.99], "O57": [9.09, 9.28, 0.43], "O58": [5.7, 8.5, 1.32], "O59": [8.51, 8.28, 8.72], "O60": [3.24, 8.37, 10.4], "O61": [0.69, 3.5, 2.28], "O62": [7.19, 5.14, 10.3], "O63": [3.4, 7.29, 7.88], "O64": [0.7, 7.7, 10.39], "O65": [2.95, 3.34, 10.73], "O66": [8.33, 1.98, 6.3], "O67": [3.35, 9.64, 6.79], "O68": [8.52, 3.22, 8.68], "O69": [0.81, 8.07, 2.81], "O70": [9.85, 5.92, 7.98], "O71": [3.28, 3.71, 2.51], "O72": [7.43, 0.41, 7.87], "O73": [9.67, 6.57, 1.18], "O74": [8.33, 7.39, 6.39], "O75": [7.07, 5.76, 8.03], "O76": [0.75, 3.31, 8.11], "O77": [4.43, 4.73, 8.86], "O78": [4.77, 5.8, 0.14], "O79": [2.07, 4.93, 6.65], "O80": [6.86, 10.19, 10.44], "O81": [9.73, 9.74, 6.96], "O82": [2.08, 0.24, 9.22], "O83": [9.32, 6.28, 3.92], "O84": [8.41, 3.87, 1.92], "O85": [2.13, 5.55, 0.95], "O86": [8.74, 1.76, 0.73], "O87": [8.11, 8.49, 2.66], "O88": [1.13, 9.77, 0.95], "O89": [5.97, 3.09, 6.9], "O90": [7.7, 9.79, 5.05], "O91": [1.84, 5.76, 9.33], "O92": [1.09, 8.53, 7.98], "O93": [2.3, 2.68, 4.87], "O94": [6.9, 0.36, 2.12], "O95": [0.58, 2.12, 0.19], "O96": [2.08, 1.26, 2.37], "O97": [9.89, 4.59, 10.34], "O98": [0.5, 7.74, 5.73], "O99": [5.18, 9.02, 3.98], "O100": [2.96, 7.53, 5.2], "O101": [1.43, 1.04, 6.93], "O102": [5.89, 2.27, 9.2], "O103": [5.72, 7.63, 9.23], "O104": [1.58, 5.5, 3.81], "O105": [10.02, 0.15, 2.51], "O106": [4.37, 0.39, 0.47], "O107": [6.69, 6.85, 4.54], "O108": [6.06, 3.04, 1.57], "O109": [4.11, 6.49, 2.99], "Mg110": [0.93, 5.05, 7.98]}}, "gap_in_hse06_ev": 5.44, "gap_in_r2scan_ev": 4.34, "levels": [{"charges": "0/−1", "above_valence_edge_in_hse06_ev": 0.76, "below_conduction_edge_in_hse06_ev": 4.68, "above_valence_edge_in_r2scan_ev": -0.06, "notes_on_hse06": ["Here the spin changes on the atoms beside the Mg, and hardly on the Mg itself."]}], "vertical_levels": [{"from_charge": "0", "to_charge": "−1", "above_valence_edge_in_hse06_ev": 2.78, "below_conduction_edge_in_hse06_ev": 2.66}], "states_in_hse06": [{"charge": "0", "unpaired_electrons": 1, "carriers": "on or beside the defect", "lowest_of_the_charges_tried_at_fermi_levels": "below 0.76 eV", "formation_energy_in_r2scan_ev": 3.81, "bonds_of_the_added_Mg": "O at 1.90, O at 1.90, O at 1.94, O at 1.98 Å", "atoms_with_most_spin": [{"atom": "O70", "spin": 0.82, "from_the_added_atom_angstrom": 2.0, "bonds": "Al at 1.87, Mg at 1.98 Å"}, {"atom": "O74", "spin": 0.12, "from_the_added_atom_angstrom": 3.7, "bonds": "Al at 1.71, Al at 1.78, Al at 1.89 Å"}], "other_minima": [{"uncorrected_energy_over_this_in_hse06_ev": -0.19, "unpaired_electrons": 1, "carriers": "some trapped elsewhere in the film"}], "unpaired_electrons_tried_in_either_method": [1], "starts": {"HSE06": 3, "r²SCAN": 9}, "largest_force_ev_per_angstrom": 0.029, "relaxed_positions_of_atoms_that_moved_over_0.15_angstrom": {"Al1": [9.88, 8.15, 7.13], "Al4": [5.64, 5.91, 3.71], "Al20": [6.96, 4.53, 1.31], "Al31": [8.37, 4.9, 9.19], "O48": [6.84, 5.95, 2.31], "O49": [10.23, 3.67, 5.03], "O56": [4.92, 5.68, 5.73], "O59": [8.55, 8.4, 8.63], "O62": [7.09, 5.11, 10.44], "O67": [3.48, 9.56, 6.78], "O70": [9.67, 5.87, 8.25], "O74": [8.55, 7.11, 6.57], "O76": [0.76, 3.1, 8.02], "O79": [2.3, 4.75, 6.55], "O81": [9.76, 9.91, 6.88], "O101": [1.6, 0.92, 6.82], "O107": [6.81, 6.95, 4.58]}}, {"charge": "−1", "unpaired_electrons": 0, "lowest_of_the_charges_tried_at_fermi_levels": "above 0.76 eV", "formation_energy_in_r2scan_ev": 3.75, "correction_included_in_hse06_ev": 0.2, "bonds_of_the_added_Mg": "O at 1.90, O at 1.91, O at 1.92, O at 1.95 Å", "unpaired_electrons_tried_in_either_method": [0], "starts": {"HSE06": 2, "r²SCAN": 8}, "largest_force_ev_per_angstrom": 0.013, "relaxed_positions_of_atoms_that_moved_over_0.15_angstrom": {"O56": [4.89, 5.63, 5.85], "O70": [9.74, 6.07, 8.09], "O79": [2.25, 4.75, 6.56]}}]}